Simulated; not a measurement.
{"formula": "ScNbNi6", "space_group": "Pmm2", "property": "electric field gradients and quadrupole couplings", "method": {"name": "r²SCAN", "program": "our DFT code", "known_error": "In our tests on 74 crystals, 83 quadrupole couplings of various elements lay typically 10% from the measured ones, and within 25% four times in five, though small ones can be far off."}, "notes": ["The gradients are for atoms at rest. Vzz is the tensor's principal value of largest size. A coupling is the size of eQVzz/h, for the isotope's tabulated quadrupole moment Q (Stone, IAEA, INDC(NDS)-0833, 2021). A site's number counts its element's sites in the structure's order.", "The gradient at Ni1, Ni2, Ni3 and Ni4 is less sure than the known error says. In our repeats of gradients over 0.3 × 10²¹ V/m² that passed our other checks, our DFT code's and VASP's sizes differed by over a quarter at 17 of 48 sites of Ni and 12 of 44 of Ir, against 4% of all others."], "caution": "Some of these results are doubtful; see the notes after them.", "values": {"sites": {"Sc": {"Vzz_1e21_V_per_m2": -0.57, "asymmetry": 0.22, "isotope": "45Sc", "quadrupole_coupling_size_MHz": 3.03, "highest_NQR_line_MHz": 0.646}, "Nb": {"Vzz_1e21_V_per_m2": -2.76, "asymmetry": 0.47, "Vzz_axis": "along c", "isotope": "93Nb", "quadrupole_coupling_size_MHz": 21.3, "highest_NQR_line_MHz": 3.49}, "Ni1": {"Vzz_1e21_V_per_m2": 1.83, "asymmetry": 0.55, "isotope": "61Ni", "quadrupole_coupling_size_MHz": 7.19, "highest_NQR_line_MHz": 3.77}, "Ni2": {"Vzz_1e21_V_per_m2": 4.01, "asymmetry": 0.24, "isotope": "61Ni", "quadrupole_coupling_size_MHz": 15.7, "highest_NQR_line_MHz": 7.92}, "Ni3": {"Vzz_1e21_V_per_m2": 1.1, "asymmetry": 0.41, "isotope": "61Ni", "quadrupole_coupling_size_MHz": 4.31, "highest_NQR_line_MHz": 2.21}, "Ni4": {"Vzz_1e21_V_per_m2": 2.09, "asymmetry": 0.26, "isotope": "61Ni", "quadrupole_coupling_size_MHz": 8.19, "highest_NQR_line_MHz": 4.14}}}, "structure": {"cell": {"a": 4.128, "b": 5.155, "c": 4.611}, "sites": [["Sc", "1a", 0, 0, 0], ["Nb", "1d", 0.5, 0.5, 0.2987], ["Ni", "1b", 0, 0.5, 0.9576], ["Ni", "1c", 0.5, 0, 0.3609], ["Ni", "2g", 0, 0.2501, 0.4915], ["Ni", "2h", 0.5, 0.2618, 0.8045]], "relaxed_in": "r²SCAN", "starting_structure": "a calculated one, made by putting other elements into a structure from the Materials Project or the Crystallography Open Database and relaxing it with the learned potential PET-OMat"}, "ground_state": {"method": "r²SCAN", "program": "our DFT code", "energy_above_hull_meV_per_atom": 31, "magnetic_order": "none"}, "notes_on_the_results": {"notes": ["By Löwdin's projections, Nb's d orbitals hold 4.47 electrons, and dxy + dx²−y² − (dxz + dyz)/2 − dz² is −0.09, with z along the axis of Vzz. These counts move charge from anions to cations, so they compare only between sites with like neighbours, and to about 0.03 electron. A positive imbalance makes Vzz more positive, but uneven p orbitals, which aren't counted, often outweigh it.", "At Sc, Ni1, Ni2, Ni3 and Ni4, a coarser mesh of k-points may change the gradient by up to a quarter, or by 0.04 × 10²¹ V/m² where it is small."]}, "run_times": {"this_property": ["Our DFT code, r²SCAN single point with electric field gradients, 2 runs (8 atoms): 36 s (1,944 k-points) and 1.8 min (4,004 k-points) on 16 vCPUs (Intel Xeon).", "Our DFT code, r²SCAN single point (8 atoms, 864 k-points): 2.1 min on 4 vCPUs (Intel Xeon).", "Together these used 47 vCPU-minutes."]}}